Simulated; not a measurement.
{"title": "Diffusion of Y through Nb₂N, by Nb vacancies", "series": ["Guests in Nb₂N, on the Nb site", "Y in conducting nitrides, on a metal's site"], "method": "Plane-wave PAW DFT in our DFT code, in a neutral periodic cell of the ideal crystal, of fixed size, at 0 K, with no zero-point energy or spin–orbit coupling. The learned potential PET-OMat-S 1.0 proposed starting structures, and gives none of the values. r²SCAN relaxed them with quicker settings: a 2×2×2 k-mesh, a smearing of 0.2 eV, coarser grids, larger cores for a host's late metals, and plane waves that fade out around 390 eV. r²SCAN's energies are single points at those structures, on a 6×6×6 mesh (interpolated from a coarser one) with that cutoff at 510 eV and a search for lower electronic and magnetic states, and are extrapolated from a smearing of 0.1 eV to none. PBEsol, RPBE and optB86b-vdW gave single points on the coarse mesh, with spin only where r²SCAN has moments and with those structures stretched to each one's own lattice, and take r²SCAN's correction for the mesh.", "search": "The potential found 26 forms and tried 90 paths between them. r²SCAN then made 16 relaxations, screened the saddles that could matter by single points, and made 10 climbing-image elastic bands, from bent starts. No saddle's vibrations were calculated. The search allows one vacancy, within 5.5 Å of the guest, and at most one host atom on a wrong site, so it leaves out clusters of vacancies. This is diffusion through the perfect lattice, while in a real film grain boundaries are often much faster.", "definitions": "The migration barrier is the highest saddle of the lowest path found on which the guest can travel without end, over the defect's lowest form. The pair has to travel as a whole, so the vacancy must also get round the guest, or leave it and come back. A binding energy is positive where the two attract. The activation energies are the highest saddle over the lone guest on its site, with and without the cost of making the vacancy, and hold at low temperature while few guests are paired. But where a vacancy costs less than the binding energy, most guests on these sites are paired in equilibrium, so the one with equilibrium vacancies counts from the pair, and equals the migration barrier. Clusters aren't allowed for. A guest that prefers another sort of site has to pay that difference too. A removed host atom goes to a reservoir at either of two limits. Each is where the host meets that pure element (body-centred cubic Nb; N₂ gas) or, if that comes first, where the other element's vacancies cost nothing. Each method has its own limits, which are named as in r²SCAN. These are outer bounds, which ignore antisites, the host's other compounds and any that the guest would form. A relaxation volume is by how much the defect would swell the crystal at a fixed shape (which the bulk modulus also assumes), and directions are on the conventional cell's three axes.", "known_errors": "Against measurements, the main method's activation energies with equilibrium vacancies, taken at a pure element's chemical potential or midway between the two and not at these records' narrower limits, were 51% off on average (2.25 eV, and at worst 101% too high, for Mo in MoSi₂) for 10 cases in TiC, ZrC, NbC, NiAl, MoSi₂, TiSi₂, CoSi₂ and TiN, and 9 were too high. That misses our mark for the values. The other functionals erred alike. The cell's size and the search's limits explain a part. The rest, which wasn't tested, is probably that real samples are off stoichiometry, and diffuse by clusters of defects or along boundaries. So diffusion in a real film may be many decades faster. The barrier wasn't checked apart from the other terms. In tests, a final mesh 1.6 times as dense moved 9 barriers by 0.01 eV on average (0.4% of their size, and 0.03 eV at most), and 21 vacancies' formation energies by 0.03 eV on average (1.4% of their size, and 0.13 eV at most). Cells of twice the size moved 14 barriers by 0.09 eV on average (3.0% of their size, and 0.39 eV at most), and 12 vacancies' formation energies by 0.07 eV on average (2.3% of their size, and 0.29 eV at most). VASP in our DFT code's place moved 7 barriers by 0.01 eV on average (0.3% of their size, and 0.02 eV at most), and 4 vacancies' formation energies by 0.01 eV on average (0.3% of their size, and 0.02 eV at most). The search can miss a lower path or form. Of 53 routes that a test searched again, twice as hard and with other potentials, 4 ended with a saddle or a resting form over 0.1 eV lower, and 2 with one that much higher, by up to 23% of the barrier. Binding energies are less sure in proportion. The denser mesh moved 7 of them by 0.03 eV on average (9% of their size, and 0.06 eV at most), and the larger cells moved 10 by 0.04 eV (10%, and 0.14 eV at most).", "host": {"name": "Nb₂N", "structure": "ε-Fe₂N type, a hexagonal metal with half its octahedral holes filled", "space_group": "P-31m (162)", "r²SCAN lattice constants, Å": [5.304, 5.304, 4.977], "r²SCAN bulk modulus, GPa": 270, "supercell": "108 sites, at least 11.72 Å from their images", "formation energy, eV per atom": {"r²SCAN": -1.05, "PBEsol": -1.07, "RPBE": -0.81, "optB86b-vdW": -1.05}, "r²SCAN mean Bader charges, e": {"Nb": 0.89, "N": -1.78}, "r²SCAN chemical potentials, in eV from the pure elements'": {"Nb-rich": {"Nb": 0.0, "N": -3.15}, "N-rich": {"Nb": -1.58, "N": 0.0}}}, "values": {"migration barrier, eV": {"r²SCAN": 3.4, "PBEsol": 3.44, "RPBE": 3.24, "optB86b-vdW": 3.34}, "vacancy's formation energy, eV": {"against pure Nb": {"r²SCAN": 2.93, "PBEsol": 3.18, "RPBE": 2.66, "optB86b-vdW": 3.1}, "Nb-rich": {"r²SCAN": 2.93, "PBEsol": 3.18, "RPBE": 2.66, "optB86b-vdW": 3.1}, "N-rich": {"r²SCAN": 1.35, "PBEsol": 1.58, "RPBE": 1.44, "optB86b-vdW": 1.52}}, "activation energy with equilibrium vacancies, eV": {"Nb-rich": {"r²SCAN": 6.21, "PBEsol": 6.47, "RPBE": 5.77, "optB86b-vdW": 6.3}, "N-rich": {"r²SCAN": 4.63, "PBEsol": 4.86, "RPBE": 4.55, "optB86b-vdW": 4.72}}, "binding energy of the lowest pair, eV": {"r²SCAN": 0.12, "PBEsol": 0.16, "RPBE": 0.13, "optB86b-vdW": 0.14}, "activation energy at a fixed concentration of vacancies, eV": {"r²SCAN": 3.28, "PBEsol": 3.28, "RPBE": 3.11, "optB86b-vdW": 3.2}, "r²SCAN binding energy of a pair 4.98 Å apart, partly with the quicker settings, eV": 0.0, "the path's highest hop that moves the guest": {"in which": "the guest moves 2.82 Å", "its top over the lowest pair, eV": {"r²SCAN": 2.02, "PBEsol": 2.08, "RPBE": 1.95, "optB86b-vdW": 2.01}}, "directions": "That barrier is for travel within the (0 0 1) plane or any equivalent. A vacancy that goes further than 5.5 Å from the guest wasn't tried, and might open more directions at that barrier.", "migration barrier in all three dimensions (an upper bound), eV": {"r²SCAN": 3.64, "PBEsol": 3.67, "RPBE": 3.49, "optB86b-vdW": 3.54}, "agreement": "r²SCAN, PBEsol, RPBE and optB86b-vdW put the migration barrier from 3.24 to 3.44 eV, a spread of 6% of r²SCAN's value."}, "rates": {"about": "Each is log₁₀ of a rate in s⁻¹, as ν exp(−E/kT) with that functional's energy. ν is 4.4 THz, the frequency in a sine-shaped well of the limiting hop's r²SCAN height, length and mass. That leaves out the entropy and the number of equivalent hops, which can add two or more decades, and an error of 0.1 eV is 0.75 decades at 400 °C.", "one pair's passages over the highest saddle": {"100 °C": {"r²SCAN": -33.3, "PBEsol": -33.9, "RPBE": -31.1, "optB86b-vdW": -32.5}, "400 °C": {"r²SCAN": -12.8, "PBEsol": -13.1, "RPBE": -11.6, "optB86b-vdW": -12.4}, "800 °C": {"r²SCAN": -3.3, "PBEsol": -3.5, "RPBE": -2.6, "optB86b-vdW": -3.0}}}, "the lowest form, in r²SCAN": {"form": "The guest is on a site of Nb, 0.13 Å from its centre. Empty site: Nb (2.9 Å from the guest).", "guest's nearest atoms' distances, Å": {"N": [2.27, 2.27, 2.28]}, "guest's Bader charge, e": 1.49, "guest's Bader volume, Å³": 14.3, "guest's moment, μB": 0.0, "relaxation volume, Å³": 2.3, "atoms around the guest (x y z from it, Å)": "N -0.96 -1.53 -1.38; N 1.80 0.07 -1.38; N -0.95 1.64 1.27; Nb 2.66 -1.48 -0.06; Nb -0.04 -3.04 -0.06; Nb 0.84 -1.45 -2.59; Nb -1.86 0.07 2.46; Nb 0.87 1.65 2.47; Nb -2.74 -1.48 -0.13; Nb 2.65 1.63 -0.13; Nb -2.72 1.60 -0.04; Nb -0.03 3.15 -0.04; Nb -1.84 0.05 -2.62; Nb 0.87 1.62 -2.62"}, "the highest saddle, in r²SCAN": {"on a hop in which": "an atom of Nb moves 2.98 Å", "that atom's nearest atoms' distances, Å": {"N": [2.03, 2.24, 2.33], "Nb": [2.62]}, "guest's nearest atoms' distances, Å": {"N": [2.28, 2.29, 2.33]}, "guest's Bader charge, e": 1.52, "guest's Bader volume, Å³": 13.6, "guest's moment, μB": 0.0, "relaxation volume, Å³": 6.1, "atoms around the guest (x y z from it, Å)": "N 1.83 -0.05 -1.36; N -1.04 1.59 1.27; N -1.07 -1.62 -1.29; Nb 2.46 -1.75 -0.03; Nb 0.82 1.49 -2.54; Nb 0.73 -1.61 -2.52; Nb 0.65 1.52 2.60; Nb 0.73 -1.63 2.53; Nb -0.13 3.12 -0.01; Nb -1.93 -0.03 2.46; Nb -0.20 -3.14 0.00; Nb -1.91 -0.06 -2.54; Nb -2.82 1.50 0.01; Nb -2.83 -1.58 -0.05"}, "path": {"about": "Energies here are r²SCAN's with the quicker settings, over form A, which is the lowest with the final ones. These hops can be repeated without end, and each round advances the guest by 2.65 Å along [1 1 0] on average.", "forms": {"A": {"energy, eV": 0.0, "form": "The guest is on a site of Nb, 0.13 Å from its centre. Empty site: Nb (2.9 Å from the guest)."}, "B": {"energy, eV": 0.03, "form": "The guest is on a site of Nb, 0.12 Å from its centre. Empty site: Nb (2.9 Å from the guest)."}, "C": {"energy, eV": 0.1, "form": "The guest is on a site of Nb, 0.14 Å from its centre. Empty site: Nb (2.9 Å from the guest)."}, "D": {"energy, eV": 0.15, "form": "The guest is on a site of Nb, 0.04 Å from its centre. Empty site: Nb (5.3 Å from the guest)."}, "E": {"energy, eV": 0.1, "form": "The guest is on a site of Nb, 0.04 Å from its centre. Empty site: Nb (5.3 Å from the guest)."}, "F": {"energy, eV": 0.15, "form": "The guest is on a site of Nb, 0.04 Å from its centre. Empty site: Nb (5.3 Å from the guest)."}}, "hops": [{"from": "B", "to": "C", "in which": "the guest moves 2.82 Å", "top, eV": 2.01}, {"from": "C", "to": "D", "in which": "an atom of Nb moves 2.85 Å", "top, eV": 2.95}, {"from": "D", "to": "E", "in which": "an atom of Nb moves 2.89 Å", "top, eV": 3.0}, {"from": "E", "to": "D", "in which": "an atom of Nb moves 2.89 Å", "top, eV": 3.0}, {"from": "D", "to": "C", "in which": "an atom of Nb moves 2.85 Å", "top, eV": 2.95}, {"from": "C", "to": "F", "in which": "an atom of Nb moves 2.95 Å", "top, eV": 3.09}, {"from": "F", "to": "B", "in which": "an atom of Nb moves 2.98 Å", "top, eV": 3.38}]}, "run_times": ["r²SCAN relaxation of the perfect supercell, in our DFT code (108 atoms): 61 s on 16 vCPUs (AMD EPYC).", "r²SCAN single points at the full cutoff, on the fine mesh with a search for lower electronic states, and on the coarse mesh, in our DFT code, 2 runs (107 to 108 atoms): 606 to 679 s each on 16 vCPUs (AMD EPYC).", "single points in PBEsol, RPBE, optB86b-vdW, in our DFT code, 2 runs (107 to 108 atoms): 134 to 146 s each on 8 vCPUs (AMD EPYC).", "relaxations of a reference crystal or molecule in each functional, in our DFT code, 8 runs (1 to 9 atoms): 7 to 87 s each on 8 vCPUs (AMD EPYC).", "a search for forms and paths with the learned potential PET-OMat-S 1.0, which only proposes structures (107 atoms): 571 s on 8 vCPUs (Intel Xeon).", "a stretch of the search for the lowest path, which is many r²SCAN relaxations and elastic bands, in our DFT code (107 atoms): 213 s on one H100.", "r²SCAN single points at the full cutoff, on the fine mesh with a search for lower electronic states, and on the coarse mesh, in our DFT code, 8 runs (107 to 108 atoms): 32 to 41 s each on one H100.", "single points in PBEsol, RPBE, optB86b-vdW, in our DFT code, 2 runs (107 to 108 atoms): 12 to 37 s each on one H100.", "a search for single sites' forms with the learned potential PET-OMat-S 1.0, which only proposes structures, 2 runs (107 to 108 atoms): 73 to 229 s each on 4 vCPUs (AMD EPYC, Intel Xeon).", "r²SCAN relaxations of one site, in our DFT code, 2 runs (107 to 108 atoms): 94 to 442 s each on 8 vCPUs (AMD EPYC, AMD EPYC 9755)."]}